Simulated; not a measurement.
{"formula": "Sr4SCl6", "space_group": "P4_2/nmc", "property": "spin–orbit splittings at the band edges", "method": {"name": "r²SCAN with spin–orbit coupling", "program": "dft", "known_error": "In our tests on 11 semiconductors with no atom heavier than tellurium, r²SCAN's split-off energies were typically 5% under the measured ones (in Carrier and Wei, arXiv:cond-mat/0403409), while its gaps are usually too narrow, and its spin splittings have had only one test against measurement (Sakano et al., arXiv:1205.3005)."}, "notes": ["The bands, and so the gap, were made self-consistent with spin–orbit coupling, with no atom moved.", "The crystal has an inversion, which with time reversal keeps every level twofold, so no band's spins are split.", "The remaining notes are on the crystal's structure and ground state.", "The gap of a halide in r²SCAN+rVV10 is typically 25 to 35% too narrow, by our tests."], "values": {"r²SCAN_gap_without_the_coupling_eV": 4.67, "r²SCAN_gap_with_the_coupling_eV": 4.67, "valence_top_at": "Γ", "conduction_bottom_at": "Γ", "valence_spin_splitting_meV": 0, "valence_spin_splitting_coefficient_α_eV_Å": 0, "conduction_spin_splitting_meV": 0, "conduction_spin_splitting_coefficient_α_eV_Å": 0}, "structure": {"origin_choice": 2, "cell": {"a": 9.701, "c": 6.954}, "sites": [["Sr", "8g", 0.25, 0.0068, 0.0543], ["S", "2a", 0.75, 0.25, 0.75], ["Cl", "4d", 0.25, 0.25, 0.3091], ["Cl", "8f", 0.5368, 0.4632, 0.25]], "relaxed_in": "r²SCAN+rVV10", "starting_structure": "a calculated one from the Alexandria database"}, "ground_state": {"method": "r²SCAN+rVV10", "program": "dft", "energy_above_hull_meV_per_atom": 51, "magnetic_order": "none"}, "notes_on_the_results": {"notes": ["Without the coupling, neither edge is a threefold level that lies clear of the other bands, so no split-off energy is given."]}, "run_times": {"this_property": ["r²SCAN single point, 2 runs (22 atoms): 20 s (16 k-points) and 25 s (72 k-points) on 4 vCPUs (Intel Xeon).", "r²SCAN single point with band energies (22 atoms, 16 k-points, bands at 31 k-points): 20 s on 16 vCPUs (Intel Xeon).", "r²SCAN single point with band energies (22 atoms, 16 k-points, bands at 3 k-points): 23 s on 4 vCPUs (Intel Xeon).", "r²SCAN+SOC single point with band energies (22 atoms, 16 k-points, with a search for the band edges over many further k-points): 31 s on 16 vCPUs (Intel Xeon).", "Together these used 18 vCPU-minutes."]}}